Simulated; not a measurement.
{"formula": "PuBr3·6H2O", "space_group": "P2/c", "property": "refractive index and optical absorption", "method": {"name": "r²SCAN+rVV10 by independent particles, moved to HSE06's gap, without excitons, local fields, phonons or spin–orbit coupling", "program": "dft", "known_error": "We have no test on magnets, and in our tests on 54 other crystals with direct gaps over 1.2 eV, it missed the refractive index measured below the gap by 3% on average."}, "notes": ["Spin–orbit coupling, which is left out, splits a partly filled f shell, and may change the gap and this spectrum markedly.", "The onsets share the error of HSE06's gap. We have no test on such magnets, and in our tests on four magnetic dioxides of actinides HSE06 missed the measured gap by 0.3 eV on average.", "The remaining notes are on the crystal's structure and ground state.", "A partly filled 5f shell has several states in r²SCAN, and a calculation can end in one that is up to 0.1 eV per atom above the lowest, with another gap and another ranking of the magnetic orders.", "r²SCAN puts the filled 5f levels of plutonium too high and the empty ones too low, so the real gap may be much wider than r²SCAN's, as it was by 1.5 to 2 eV in our tests of three dioxides.", "With spin–orbit coupling a gap in r²SCAN+rVV10 is usually too narrow, so it needn't be nearer the real one than the gap without.", "r²SCAN+rVV10 can choose the wrong magnetic order, or give one to a crystal that really has none."], "caution": "Some of these results are doubtful; see the notes after them.", "structure": {"cell": {"a": 8.138, "b": 6.692, "c": 12.533, "beta": 127.39}, "sites": [["Pu", "2e", 0, 0.1772, 0.25], ["O", "4g", 0.0559, 0.4318, 0.1372], ["O", "4g", 0.2676, 0.0661, 0.2271], ["O", "4g", 0.3321, 0.3175, 0.4363], ["H", "4g", 0.0279, 0.4455, 0.8947], ["H", "4g", 0.1949, 0.4757, 0.1716], ["H", "4g", 0.2502, 0.0957, 0.1441], ["H", "4g", 0.3304, 0.0661, 0.7536], ["H", "4g", 0.3707, 0.3436, 0.5256], ["H", "4g", 0.459, 0.2675, 0.4531], ["Br", "2f", 0.5, 0.6334, 0.25], ["Br", "4g", 0.2087, 0.161, 0.9507]], "relaxed_in": "r²SCAN+rVV10", "starting_structure": "a measured one from the Crystallography Open Database"}, "values": {"refractive_index_at_long_wavelengths": 1.61, "electronic_permittivity": 2.58, "refractive_index_at_589_nm": 1.62, "refractive_index_at_589_nm_by_polarisation": {"at 22° from a": 1.61, "along b": 1.62, "at 59° from c": 1.63}, "birefringence_at_long_wavelengths": 0.013, "birefringence_at_589_nm": 0.014, "abbe_number": 58, "onset_of_direct_absorption_at_1_per_μm_eV": 4.23, "onset_above_band_gap_eV": 0.67, "onset_of_direct_absorption_at_10_per_μm_eV": 6.42, "direct_absorption_at_589_nm_per_μm": 0, "efficiency_of_an_ideal_solar_cell_0.5_μm_thick_by_direct_absorption_percent": 0.2}, "ground_state": {"method": "r²SCAN+rVV10", "program": "dft", "energy_above_hull_meV_per_atom": 0, "magnetic_order": "ferromagnetic", "kind_of_order_is_decided_in_this_method": false}, "notes_on_the_results": {"notes": ["Every transition is moved up by 2.62 eV, which makes the least direct gap 3.57 eV, as in HSE06. That is also its band gap.", "The transition across r²SCAN+rVV10's least direct gap, at Γ, is forbidden or nearly so: its Kane energy 2|p|²/m is under 0.01 eV. No transition at that point up to 3.0 eV higher has a mean Kane energy of 1 eV.", "Direct absorption that is under 1 per μm, but can still matter in a thick piece, begins at the least direct gap of 3.57 eV.", "Some polarisation reaches 1 per μm at 4.21 eV, and each has done so by 5.92 eV. But they don't all reach it at once until 6.27 eV.", "Up to 11 eV, the mean ε₂, smoothed by 0.1 eV, has a peak of 0.51 at 6.5 eV.", "The shift exceeds the gap that it corrects, so the strength of the absorption near the edge is uncertain. Where that absorption is strong, the index is uncertain too, even at long wavelengths. In a magnet one shift for all transitions is crude, and those within an ion's own shell, which colour many such crystals, are missing. With Pu, spin–orbit coupling could lower the edge by anything from almost nothing to about 1.2 eV, and no value from this spectrum is corrected for that. If p, d or f levels of Pu form a band edge, spin–orbit coupling mixes them, which can brighten a weak or forbidden transition, though not one that parity forbids, and can shrink the spread between polarisations. r²SCAN+rVV10 misplaces the f levels of Pu, so the transitions from or to them are unreliable.", "The remaining notes are on the crystal's structure and ground state.", "The ground state's moments on plutonium are the spins alone, without the orbital moments that spin–orbit coupling brings. The real moments on plutonium, and their order, may be quite different, or they may vanish.", "The magnetic order is undecided, since the lowest states are too close to rank with confidence."]}, "run_times": {"this_property": ["HSE06 single point with band energies (44 atoms, 18 k-points, bands at 6 k-points, spin-polarised): 14 min on 16 vCPUs (AMD EPYC).", "HSE06 single point with band energies (44 atoms, 18 k-points, bands at 6 k-points, spin-polarised): 6.1 min on 32 vCPUs (AMD EPYC).", "PBEsol+U single point, 2 runs (44 atoms, 8 k-points, spin-polarised): 24 to 51 s each on 4 vCPUs (Intel Xeon).", "PBEsol+U search for the lowest filling of the orbitals (44 atoms, 8 k-points, spin-polarised, light settings): 6.8 min on 4 vCPUs (Intel Xeon).", "r²SCAN+rVV10 single point with independent-particle optics, 2 runs (44 atoms, 72 k-points, spin-polarised): 3.9 min (1 k-point for the optics, 79 empty bands) and 36 min (145 empty bands, k·p interpolation between the k-points) on 16 vCPUs (Intel Xeon).", "Together these used 18 vCPU-hours."]}}